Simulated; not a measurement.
{"formula": "Eu2Pb", "space_group": "Pnma", "property": "altermagnetism and spin splitting", "method": {"name": "r²SCAN", "program": "dft", "known_error": "Its classing of a given order agreed with a second analysis for all 137 antiferromagnets in our tests, so it is as sure as the calculated order and structure."}, "notes": ["The values leave out spin–orbit coupling.", "The remaining notes are on the crystal's structure and ground state.", "r²SCAN puts Eu's filled 4f levels too high, which narrows the gap of a compound of divalent Eu or closes it, and its volume can be 5% too small.", "r²SCAN can choose the wrong magnetic order in a metal."], "caution": "The crystal's structure or ground state is in some doubt; see the notes after the results.", "structure": {"cell": {"a": 7.462, "b": 5.519, "c": 9.945}, "sites": [["Eu", "4c", 0.0114, 0.25, 0.2151], ["Eu", "4c", 0.2033, 0.25, 0.5842], ["Pb", "4c", 0.2426, 0.25, 0.9112]], "relaxed_in": "r²SCAN", "starting_structure": "a calculated one from the Open Quantum Materials Database"}, "values": {"is_altermagnet": false, "largest_spin_moment_within_a_sphere_μB": 7.06, "best_other_order_less_best_altermagnet_meV_per_magnetic_atom": -16}, "ground_state": {"method": "r²SCAN", "program": "dft", "energy_above_hull_meV_per_atom": 0, "magnetic_order": "antiferromagnetic"}, "notes_on_the_results": {"notes": ["In the calculated order, spins are parallel out to 3.72 Å, and opposed in 1/3 of the Eu1–Eu2 pairs at 3.76 Å and in none of the Eu1–Eu1 pairs at 3.79 Å. An element's sites are numbered as they come in the structure. The real crystal's pattern can be another.", "It isn't an altermagnet, since an inversion takes one spin's atoms to the other's, which makes the two spins' bands the same at every k-point. Of the orders that were searched, the best altermagnet lies 16 meV per Eu higher. That compares the best order of each sort on the structure and k-points of the search's rougher runs, and so leaves out what each gains by relaxing.", "The remaining notes are on the crystal's structure and ground state.", "Spin–orbit coupling takes the ground state's density of states at the Fermi level from 0.12 to 0.52 per eV per atom. So large a change may come from a sharp peak, and is then unreliable."]}}